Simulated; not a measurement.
{"material": "amorphous Si₀.₆Ho₀.₄O₁.₈ on Si", "family": "amorphous insulators on silicon, germanium and other cubic channels", "design": {"channel": "Si", "host": "Si", "guest": "Ho", "share": 0.4, "nitrogen": 0}, "what": "one cell of amorphous Si₀.₆Ho₀.₄O₁.₈", "formula": "Ho16O72Si24", "method": "Quenched from the melt with the learned potential PET-MAD, which also gave the vibrations, and relaxed with its cell in r²SCAN (our DFT code). The gap with vibrations is from one snapshot, so its difference from the gap at rest is noisy. A gap is at Γ. It passes over one filled level for every 20 anions, and up to as many empty ones that are spread over fewer than ten atoms. The optical permittivity is from r²SCAN in VASP.", "check_against_measurements": {"summary": "This method failed its check, against internal photoemission from one group on 12 channels and photoemission from seven groups on silicon. Between channels, a change in the insulator's conduction edge over the channel's valence edge was 0.68 eV off (root mean square), where 0.5 was allowed and predicting no change gives 0.70. A change of insulator was 0.69 eV off for electrons, against 0.64, and 0.87 for holes, against 0.92. Without silica, both were about twice as far off as predicting no change. Against internal photoemission, the conduction edges of insulators other than silica lay 0.5 eV too low on silicon, on average, and 0.5 eV too high on germanium. Barriers for holes were 0.7 eV too high on average, and Al₂O₃'s and HfO₂'s on silicon 0.9 to 2.3 eV too high. Nine of the alloy channels weren't compared, SiGe among them. The channel's gap, which the barrier for electrons subtracts, is unchecked, as are the density, the permittivity and the bonds.", "properties": {}}, "known_limit": "Where our DFT code holds a lanthanide's 4f shell in the core, it uses pslibrary's PAW files with an added f projector. That projector was set by agreement with VASP, so a repeat in VASP isn't wholly independent.", "caveats": ["The learned potential treated Ho as Y. DFT has Ho with its 4f shell in the core, so the edges leave out any 4f levels.", "By our own rule, a cell is partly crystallised if its cations' strongest Bragg peak is over half a perfect crystal's. Glassy ones have 0.15 to 0.4 of it, and some lie between.", "The hybrid's gaps of these glasses can miss those of real films by about 2 eV either way. Silica's is 9.9 eV against a measured 8.9 (Afanas'ev and Stesmans, 2000)."], "quench_ps": 13.8, "partly_crystallised": false, "density_g_cm3": 4.622, "optical_permittivity_zz": 2.638, "gap_ev": {"r2scan": 5.062, "hse06": 6.124, "dielectric_dependent_pbe0": 8.124, "dielectric_dependent_pbe0_with_vibrations": 7.885}, "cations": {"Ho": {"anions_around": 6.562, "median_bond_angstrom": 2.303}, "Si": {"anions_around": 4.042, "median_bond_angstrom": 1.629}}, "largest_force_left_ev_angstrom": 0.061, "structure_from_learned_potential": {"lattice_angstrom": [[11.772, 0.0, 0.0], [0.0, 11.772, 0.0], [0.0, 0.0, 11.772]], "sites_fractional": [["O", 0.4898, 0.7477, 0.645], ["O", 0.0169, 0.0449, 0.7121], ["O", 0.8482, 0.3715, 0.5808], ["Si", 0.0371, 0.6614, 0.1861], ["Ho", 0.9465, 0.1285, 0.8734], ["O", 0.5486, 0.8762, 0.2557], ["O", 0.0425, 0.0389, 0.342], ["Si", 0.3062, 0.2827, 0.3847], ["Ho", 0.4499, 0.5082, 0.3534], ["O", 0.6683, 0.8581, 0.4475], ["Ho", 0.9466, 0.8566, 0.7543], ["O", 0.3723, 0.3556, 0.2938], ["O", 0.3732, 0.6149, 0.9829], ["Ho", 0.7255, 0.4247, 0.4451], ["Ho", 0.2038, 0.7079, 0.7374], ["Ho", 0.6864, 0.0511, 0.5378], ["Si", 0.239, 0.917, 0.8685], ["O", 0.136, 0.4401, 0.6675], ["Si", 0.4016, 0.7235, 0.5416], ["O", 0.6083, 0.5997, 0.7773], ["O", 0.9946, 0.5656, 0.5156], ["O", 0.285, 0.7923, 0.5701], ["Si", 0.6675, 0.5532, 0.1746], ["Si", 0.3948, 0.6836, 0.1026], ["O", 0.2119, 0.1871, 0.6809], ["O", 0.0017, 0.0178, 0.0184], ["O", 0.7466, 0.2102, 0.7061], ["Ho", 0.8003, 0.7584, 0.3492], ["O", 0.6635, 0.6922, 0.2107], ["O", 0.0591, 0.2615, 0.2937], ["O", 0.6119, 0.5348, 0.0537], ["O", 0.8011, 0.5222, 0.1615], ["O", 0.781, 0.4203, 0.7901], ["O", 0.9516, 0.2858, 0.7659], ["O", 0.6983, 0.8729, 0.0815], ["Si", 0.1243, 0.1395, 0.289], ["Si", 0.7113, 0.9396, 0.8044], ["O", 0.1548, 0.1095, 0.1583], ["O", 0.072, 0.6094, 0.8351], ["O", 0.4148, 0.6074, 0.2092], ["O", 0.9223, 0.3361, 0.1298], ["Ho", 0.8775, 0.8767, 0.0705], ["O", 0.7541, 0.925, 0.6724], ["O", 0.4654, 0.7567, 0.4223], ["O", 0.5054, 0.7613, 0.061], ["O", 0.8709, 0.1542, 0.2531], ["Si", 0.2373, 0.158, 0.8163], ["Si", 0.3338, 0.508, 0.9027], ["O", 0.1354, 0.7088, 0.271], ["O", 0.6501, 0.2265, 0.4546], ["Si", 0.8976, 0.0399, 0.3298], ["O", 0.3324, 0.5703, 0.7774], ["O", 0.9174, 0.7266, 0.1929], ["O", 0.3534, 0.2089, 0.8713], ["O", 0.8322, 0.9568, 0.8741], ["Ho", 0.641, 0.4652, 0.8887], ["Ho", 0.4938, 0.7266, 0.8437], ["O", 0.4911, 0.9796, 0.4627], ["Ho", 0.1321, 0.8635, 0.4638], ["O", 0.4013, 0.2228, 0.4716], ["O", 0.8434, 0.0437, 0.4526], ["Si", 0.6848, 0.18, 0.8301], ["O", 0.1282, 0.1952, 0.8873], ["O", 0.1219, 0.8569, 0.8285], ["O", 0.0681, 0.7609, 0.6225], ["O", 0.2276, 0.3661, 0.4615], ["O", 0.8671, 0.7101, 0.6568], ["O", 0.5784, 0.2688, 0.8538], ["O", 0.2283, 0.9782, 0.991], ["O", 0.6325, 0.0529, 0.8176], ["Si", 0.0982, 0.1138, 0.6205], ["Si", 0.6043, 0.8069, 0.1491], ["Si", 0.54, 0.8704, 0.3946], ["Si", 0.1242, 0.004, 0.0772], ["O", 0.371, 0.5902, 0.5181], ["O", 0.0845, 0.6743, 0.0553], ["Ho", 0.3657, 0.0621, 0.5722], ["Si", 0.9637, 0.6881, 0.5587], ["O", 0.1099, 0.89, 0.154], ["Ho", 0.0739, 0.4125, 0.8323], ["O", 0.0382, 0.203, 0.5414], ["Ho", 0.309, 0.442, 0.6152], ["O", 0.2534, 0.8836, 0.3288], ["O", 0.4436, 0.4189, 0.9043], ["O", 0.0176, 0.5256, 0.2032], ["Ho", 0.681, 0.7058, 0.6317], ["Si", 0.5327, 0.2574, 0.5199], ["O", 0.3284, 0.8166, 0.8449], ["Si", 0.4448, 0.2999, 0.8281], ["O", 0.2237, 0.4393, 0.9324], ["O", 0.7791, 0.1936, 0.9245], ["O", 0.9183, 0.7477, 0.9254], ["O", 0.9516, 0.7776, 0.4509], ["O", 0.5281, 0.1539, 0.6161], ["O", 0.277, 0.0244, 0.7888], ["O", 0.8587, 0.9298, 0.2592], ["Si", 0.8323, 0.3258, 0.7081], ["O", 0.4202, 0.3331, 0.7014], ["O", 0.1762, 0.0174, 0.5541], ["O", 0.6416, 0.8267, 0.8296], ["Si", 0.2094, 0.8177, 0.2203], ["Si", 0.9201, 0.473, 0.1199], ["Ho", 0.0312, 0.3825, 0.5042], ["O", 0.2423, 0.1628, 0.3539], ["O", 0.7295, 0.6173, 0.475], ["O", 0.2975, 0.7774, 0.1244], ["Si", 0.003, 0.643, 0.9479], ["O", 0.6237, 0.4848, 0.2856], ["O", 0.8793, 0.3663, 0.3528], ["O", 0.532, 0.397, 0.5082], ["O", 0.9467, 0.5149, 0.9875], ["Si", 0.9252, 0.2802, 0.2584]]}, "structure_after_r2scan": {"lattice_angstrom": [[11.877, -0.226, 0.285], [-0.226, 11.616, -0.124], [0.285, -0.124, 11.64]], "sites_fractional": [["O", 0.4901, 0.7583, 0.6457], ["O", 0.0163, 0.0473, 0.7185], ["O", 0.8576, 0.3628, 0.5775], ["Si", 0.045, 0.6579, 0.1808], ["Ho", 0.9414, 0.1288, 0.8826], ["O", 0.5668, 0.8721, 0.2587], ["O", 0.0278, 0.0385, 0.3497], ["Si", 0.3094, 0.2708, 0.3875], ["Ho", 0.4507, 0.4812, 0.3308], ["O", 0.6723, 0.8297, 0.451], ["Ho", 0.9593, 0.8541, 0.7642], ["O", 0.3876, 0.3189, 0.2835], ["O", 0.3768, 0.6147, 0.9828], ["Ho", 0.7306, 0.4239, 0.4541], ["Ho", 0.2118, 0.7018, 0.7217], ["Ho", 0.67, 0.075, 0.5581], ["Si", 0.2424, 0.9174, 0.8616], ["O", 0.1403, 0.4431, 0.6573], ["Si", 0.3971, 0.7473, 0.548], ["O", 0.6033, 0.6012, 0.7641], ["O", 0.9886, 0.565, 0.5108], ["O", 0.3026, 0.8453, 0.5724], ["Si", 0.6767, 0.5445, 0.1706], ["Si", 0.3979, 0.6832, 0.106], ["O", 0.2033, 0.2012, 0.688], ["O", 0.0029, 0.0063, 0.0144], ["O", 0.7481, 0.2009, 0.7123], ["Ho", 0.807, 0.7428, 0.3522], ["O", 0.6761, 0.6861, 0.2059], ["O", 0.0485, 0.2653, 0.3031], ["O", 0.6169, 0.5241, 0.0533], ["O", 0.8076, 0.5127, 0.1522], ["O", 0.7793, 0.4175, 0.7869], ["O", 0.9495, 0.2848, 0.7707], ["O", 0.7104, 0.8683, 0.0732], ["Si", 0.112, 0.1421, 0.2942], ["Si", 0.7091, 0.9387, 0.804], ["O", 0.1411, 0.115, 0.1588], ["O", 0.0801, 0.6067, 0.8248], ["O", 0.4023, 0.6027, 0.2113], ["O", 0.9321, 0.3262, 0.1204], ["Ho", 0.8845, 0.8659, 0.0796], ["O", 0.7299, 0.932, 0.6646], ["O", 0.462, 0.7552, 0.4223], ["O", 0.5162, 0.7535, 0.0658], ["O", 0.8755, 0.1424, 0.2379], ["Si", 0.2312, 0.1601, 0.8169], ["Si", 0.334, 0.5062, 0.9019], ["O", 0.1396, 0.709, 0.2658], ["O", 0.6299, 0.2651, 0.5099], ["Si", 0.8851, 0.0378, 0.3308], ["O", 0.3347, 0.5685, 0.7776], ["O", 0.9263, 0.7195, 0.192], ["O", 0.3492, 0.2147, 0.8625], ["O", 0.833, 0.9581, 0.8614], ["Ho", 0.6386, 0.4739, 0.8779], ["Ho", 0.4902, 0.7262, 0.8375], ["O", 0.5147, 0.978, 0.4677], ["Ho", 0.1282, 0.875, 0.4626], ["O", 0.3848, 0.2141, 0.4886], ["O", 0.8134, 0.0649, 0.445], ["Si", 0.6847, 0.1786, 0.8425], ["O", 0.1237, 0.1921, 0.8966], ["O", 0.1284, 0.8502, 0.8244], ["O", 0.0769, 0.7583, 0.6152], ["O", 0.2404, 0.377, 0.4484], ["O", 0.8695, 0.7207, 0.6597], ["O", 0.5792, 0.2687, 0.856], ["O", 0.2299, 0.9855, 0.9847], ["O", 0.63, 0.049, 0.8359], ["Si", 0.0963, 0.1229, 0.6247], ["Si", 0.6176, 0.8004, 0.1478], ["Si", 0.5546, 0.8627, 0.3982], ["Si", 0.123, 0.0056, 0.074], ["O", 0.3207, 0.6283, 0.556], ["O", 0.0943, 0.6727, 0.0473], ["Ho", 0.3616, 0.0367, 0.5744], ["Si", 0.9648, 0.6905, 0.5574], ["O", 0.1156, 0.8907, 0.1523], ["Ho", 0.0806, 0.4085, 0.8259], ["O", 0.0386, 0.2088, 0.5459], ["Ho", 0.3176, 0.4519, 0.6085], ["O", 0.2524, 0.8933, 0.3269], ["O", 0.4438, 0.4205, 0.8946], ["O", 0.0216, 0.5202, 0.1964], ["Ho", 0.6834, 0.7243, 0.6276], ["Si", 0.4985, 0.2735, 0.5593], ["O", 0.3321, 0.8197, 0.8368], ["Si", 0.452, 0.2972, 0.8219], ["O", 0.2226, 0.4343, 0.9318], ["O", 0.7767, 0.1977, 0.9344], ["O", 0.9267, 0.7421, 0.9278], ["O", 0.9543, 0.7822, 0.4518], ["O", 0.5015, 0.1448, 0.6348], ["O", 0.2724, 0.0277, 0.7775], ["O", 0.853, 0.918, 0.2668], ["Si", 0.8364, 0.3207, 0.7072], ["O", 0.4464, 0.3384, 0.69], ["O", 0.1718, 0.0281, 0.5529], ["O", 0.6457, 0.8188, 0.8322], ["Si", 0.2136, 0.8233, 0.217], ["Si", 0.927, 0.4644, 0.1125], ["Ho", 0.0427, 0.3868, 0.502], ["O", 0.2281, 0.1601, 0.3567], ["O", 0.7409, 0.6117, 0.4809], ["O", 0.3078, 0.7838, 0.1223], ["Si", 0.0123, 0.64, 0.9423], ["O", 0.6284, 0.4782, 0.285], ["O", 0.8594, 0.3612, 0.3382], ["O", 0.4808, 0.4109, 0.5008], ["O", 0.9578, 0.5076, 0.9793], ["Si", 0.9213, 0.2746, 0.2518]]}, "run_times": ["r²SCAN and HSE06 on the channel's crystal in our DFT code (8 atoms): 26 s on 16 vCPUs (Intel Xeon).", "melt, quench and vibrations of the glass with PET-MAD, 6 runs (112 atoms): 2,403 to 2,603 s each on 4 vCPUs (AMD EPYC).", "r²SCAN relaxation of the glass in our DFT code, 6 runs (112 atoms): 119 to 552 s each on 16 vCPUs (AMD EPYC, Intel Xeon).", "levels of the glass in our DFT code, once with HSE06 and twice with dielectric-dependent PBE0, 6 runs (112 atoms): 223 to 451 s each on 16 vCPUs (AMD EPYC, Intel Xeon).", "melt and quench of the insulator on the channel with PET-MAD, 10 runs (230 atoms): 1,124 to 1,231 s each on 16 vCPUs (AMD EPYC).", "r²SCAN relaxation of the stack in our DFT code, 10 runs (230 atoms): 161 to 408 s each on 16 vCPUs (AMD EPYC, Intel Xeon)."]}